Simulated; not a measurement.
{"formula": "CsTaSiS5", "space_group": "P-1", "property": "effective masses", "method": {"name": "r²SCAN+rVV10 without spin–orbit coupling or phonons, as the bare bands' conductivity masses, averaged over each edge's carriers at 300 K", "program": "The DFT code and BoltzTraP2 26.3.1", "known_error": "In our tests against HSE06 with spin–orbit coupling, r²SCAN's mean masses were 8% off for the electrons of 12 semiconductors and 13% off for the holes of nine, which were mostly too light."}, "notes": ["A carrier's mass is the harmonic mean over directions.", "The distance to the next band is the least at one k-point, among the states within 0.1 eV of the edge.", "Values are capped at 50 mₑ. A heavier mass is only rough, and the interpolation's noise can make it far too light.", "The remaining notes are on the crystal's structure and ground state.", "The gap in r²SCAN+rVV10 is typically 20 to 30% too narrow, by our tests."], "structure": {"cell": {"a": 6.984, "b": 7.14, "c": 9.317, "alpha": 113.43, "beta": 90, "gamma": 106.1}, "sites": [["Cs", "2i", 0.0948, 0.3217, 0.1793], ["Ta", "2i", 0.2611, 0.0326, 0.5052], ["Si", "2i", 0.4796, 0.9275, 0.123], ["S", "2i", 0.0682, 0.2607, 0.5337], ["S", "2i", 0.2019, 0.8503, 0.2073], ["S", "2i", 0.2901, 0.1585, 0.7972], ["S", "2i", 0.4275, 0.7534, 0.8687], ["S", "2i", 0.4249, 0.755, 0.5044]], "relaxed_in": "r²SCAN+rVV10", "starting_structure": "a calculated one from the Open Quantum Materials Database"}, "values": {"electron_mass_mₑ": 0.53, "electron_masses_by_direction_mₑ": {"at 4° from a": 0.21, "at 20° from b": 1.1, "normal to the ab plane": "over 50"}, "electron_density_of_states_mass_mₑ": 1.5, "effective_density_of_conduction_states_at_300_K_per_cm3": 4.6e+19, "conduction_bottom_at": "Γ", "distance_to_the_next_conduction_band_eV": 0.85, "hole_mass_mₑ": 1.5, "hole_masses_by_direction_mₑ": {"at 13° from c": 0.67, "at 13° from a": 3.1, "at 2° from the normal to the ac plane": 7.2}, "hole_density_of_states_mass_mₑ": 3.2, "effective_density_of_valence_states_at_300_K_per_cm3": 1.5e+20, "valence_top_at": "Γ", "distance_to_the_next_valence_band_eV": 0.07}, "ground_state": {"method": "r²SCAN+rVV10", "program": "dft", "energy_above_hull_meV_per_atom": 0, "magnetic_order": "none"}, "notes_on_the_results": {"notes": ["Electrons, whose edge lies at Γ: 0.21 mₑ at 4° from a, 1.14 at 20° from b and 180 normal to the ab plane, with a harmonic mean of 0.53. Their density-of-states mass, with all bands and valleys, is 1.50 mₑ. At the edge's own wavevector, the next band lies 0.94 eV higher. Among the states within 0.1 eV of the edge, that vertical distance falls to about 0.85 eV."]}, "run_times": {"this_property": ["r²SCAN+rVV10 single point with band energies, 5 runs (16 atoms, 24 k-points): from 11 s (bands at 320 k-points) to 24 s (bands at 291 k-points) on 16 vCPUs, summing to 82 s.", "BoltzTraP2, band interpolation and Boltzmann transport (16 atoms, 6 bands, 595 irreducible k-points): 7 s on 4 vCPUs (AMD EPYC).", "Together these used 22 vCPU-minutes."]}}